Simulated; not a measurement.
{"formula": "Tl2TeI6", "space_group": "P2_1/c", "property": "relaxed structure and ground state", "method": {"name": "r²SCAN", "program": "ABINIT 10.8.3", "in_general": "The crystal is relaxed with density functional theory in ABINIT, a plane-wave PAW code, using r²SCAN, a meta-GGA functional, with spin. DFT starts from a learned potential's guess (PET-MAD or PET-OMat) where that lies near the starting structure, and from the starting structure too where the guess goes far. A few collinear magnetic orders are tried wherever a moment survives, and the relaxation keeps the starting symmetry unless such an order lowers it. All this is at 0 K, for perfectly ordered crystals, without zero-point energy, spin–orbit coupling, a Hubbard U or long-range dispersion forces. ABINIT's PAW files are the JTH set, which was made with PBE.", "caveats": ["Spin–orbit coupling, which is left out, may narrow this gap. In our tests on 202 insulators with thallium, pooled over methods from PBE and r²SCAN to hybrids and G₀W₀, it took 0.15 eV off the gap in the median, and up to 1.0."]}, "values": {"volume_Å3_per_atom": 42.35, "density_g_per_cm3": 5.65, "formation_energy_eV_per_atom": -0.453, "band_gap_eV": 1.77, "least_direct_gap_eV": 1.89, "magnetic_order": "none"}, "structure": {"cell": {"a": 7.861, "b": 8.545, "c": 13.727, "beta": 124.23}, "sites": [["Tl", "4e", 0.2848, 0.0975, 0.7527], ["Te", "2a", 0, 0, 0], ["I", "4e", 0.1615, 0.0095, 0.2541], ["I", "4e", 0.2269, 0.7021, 0.0408], ["I", "4e", 0.3568, 0.1875, 0.0458]], "relaxed_in": "r²SCAN", "starting_structure": "a measured one from the Crystallography Open Database", "before_relaxation": {"space_group": "P2_1/c", "cell": {"a": 7.765, "b": 8.174, "c": 13.756, "beta": 124.2}, "sites": [["Tl", "4e", 0.2902, 0.0815, 0.7551], ["Te", "2a", 0, 0, 0], ["I", "4e", 0.1817, 0.0024, 0.2526], ["I", "4e", 0.2366, 0.7084, 0.025], ["I", "4e", 0.3555, 0.1926, 0.0439]]}}, "measured": ["Measured at an unlisted temperature: a = 7.765 Å, b = 8.174 Å, c = 13.756 Å and β = 124.20° (Journal of Alloys and Compounds 367, 115, 2004; COD 1533514). The relaxed volume is 5.6% larger. In the measured cell, the relaxed fractional coordinates put every atom within 0.28 Å of its measured place."], "notes_on_the_results": {"notes": ["Relaxed Tl₂TeI₆: space group P2_1/c, 18 atoms in the primitive cell, 42.35 Å³ per atom, 5.65 g/cm³", "Neighbours: Tl has 8 I at 3.50 to 3.87 Å [1 more I at 4.50 Å]. Te has 6 I at 2.97 Å [TeI₆ octahedron]. I1 has 1 Te at 2.97 Å and 2 Tl at 3.50 and 3.58 Å. I2 has 1 Te at 2.97 Å and 3 Tl (1 at 3.67, 1 at 3.70 and 1 at 3.87 Å). I3 has 1 Te at 2.97 Å and 3 Tl (1 at 3.57, 1 at 3.68 and 1 at 3.81 Å).", "DFT ends in this structure both from the starting structure and from a learned potential's guess.", "Formation energy: −0.453 eV per atom, from hcp Tl (space group P6_3/mmc), trigonal Te (space group P3_121) and solid I₂ (space group Cmce).", "Magnetism: no moments survive from a start with parallel spins.", "Band gap (r²SCAN): 1.77 eV, indirect, from a point near k = (0.06, 0.21, −0.17) to the zone-boundary point k = (0.5, 0, 0). The least direct gap is 1.89 eV, at the zone-boundary point k = (0.5, 0, 0). Spin–orbit coupling, which is left out, may narrow this gap. In our tests on 202 insulators with thallium, pooled over methods from PBE and r²SCAN to hybrids and G₀W₀, it took 0.15 eV off the gap in the median, and up to 1.0. Here k is in the reciprocal axes of the conventional cell."]}, "run_times": {"this_calculation": ["ABINIT, r²SCAN single point, 2 runs (18 atoms, 8 k-points, spin-polarised, light settings): 6.9 to 7.5 min each on 16 vCPUs (AMD EPYC).", "The learned potential PET-OMat, finite-difference Hessian to precondition DFT's relaxation, 3 runs (18 atoms): 9 to 11 s each on 4 vCPUs (AMD EPYC), summing to 30 s.", "ABINIT, r²SCAN relaxation, 3 runs (18 atoms): from 17 min (8 k-points, 4 steps) to 29 min (36 k-points, 3 steps) on 16 vCPUs (AMD EPYC), summing to 73 min.", "ABINIT, r²SCAN single point with band energies (18 atoms, 12 k-points, bands at 99 k-points): 19 min on 16 vCPUs (AMD EPYC).", "Together these used 28 vCPU-hours."]}}